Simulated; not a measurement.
{"formula": "KBa2Nb3O10", "space_group": "P4/mmm", "property": "refractive index and optical absorption", "method": {"name": "r²SCAN by independent particles, moved to HSE06's gap, without excitons, local fields, phonons or spin–orbit coupling", "program": "dft", "known_error": "In our tests on 54 crystals with direct gaps over 1.2 eV, it missed the refractive index measured below the gap by 3% on average, while Abbe numbers were about a quarter too high, and absorption near the edge was often only half the measured."}, "notes": ["The onsets share the error of HSE06's gap. In our tests on 25 oxides of early transition metals to which it gave 2 to 4 eV, HSE06 missed the measured gap, mostly an edge of absorption, by 0.4 eV on average, and was usually too wide.", "The remaining notes are on the crystal's structure and ground state.", "The gap in r²SCAN is typically 20 to 30% too narrow, by our tests."], "values": {"refractive_index_at_long_wavelengths": 2.05, "electronic_permittivity": 4.22, "refractive_index_at_589_nm": 2.11, "refractive_index_at_589_nm_by_polarisation": {"across c": 2.11, "along c": 2.12}, "birefringence_at_long_wavelengths": 0.022, "birefringence_at_589_nm": 0.011, "abbe_number": 24, "onset_of_direct_absorption_at_1_per_μm_eV": 3.82, "onset_above_band_gap_eV": 0.99, "onset_of_direct_absorption_at_10_per_μm_eV": 4.29, "direct_absorption_at_589_nm_per_μm": 0, "efficiency_of_an_ideal_solar_cell_0.5_μm_thick_by_direct_absorption_percent": 0.2}, "structure": {"cell": {"a": 3.958, "c": 15.594}, "sites": [["K", "1a", 0, 0, 0], ["Ba", "2g", 0, 0, 0.354], ["Nb", "1d", 0.5, 0.5, 0.5], ["Nb", "2h", 0.5, 0.5, 0.2037], ["O", "2e", 0, 0.5, 0.5], ["O", "2h", 0.5, 0.5, 0.0913], ["O", "2h", 0.5, 0.5, 0.3738], ["O", "4i", 0, 0.5, 0.2297]], "relaxed_in": "r²SCAN", "starting_structure": "a calculated one, made by putting other elements into a structure from the Materials Project or the Crystallography Open Database and relaxing it with the learned potential PET-OMat"}, "ground_state": {"method": "r²SCAN", "program": "dft", "energy_above_hull_meV_per_atom": 26, "magnetic_order": "none"}, "notes_on_the_results": {"notes": ["Every transition is moved up by 0.90 eV, which makes the least direct gap 3.24 eV, as in HSE06. The band gap in HSE06 is 2.83 eV, and without phonons nothing is absorbed between the two.", "The transition across r²SCAN's least direct gap, at Z, is forbidden or nearly so: its Kane energy 2|p|²/m is under 0.01 eV. The first transition at that point whose mean Kane energy is 1 eV or more lies 0.83 eV higher.", "Direct absorption that is under 1 per μm, but can still matter in a thick piece, begins at the least direct gap of 3.24 eV.", "Some polarisation reaches 1 per μm at 3.74 eV, and at 4.90 eV all of them do, a spread of 1.16 eV. By axis, it is first reached at 3.74 eV across c and 4.90 eV along c. In between, the strongest absorption falls back to 1.5 per μm, at 4.00 eV.", "Up to 10 eV, the mean ε₂, smoothed by 0.1 eV, has peaks of 5.8 at 6.7 eV and 5.3 at 9.8 eV.", "Sunlight (AM1.5G) offers 2.9 mA/cm² above the band gap of 2.83 eV, of which a film 500 nm thick on a mirror, with no reflection at its front, absorbs 0.1 by direct transitions. With only the radiative loss of a perfect absorber with that gap, a film's efficiency would be 0.2%. With so indirect a gap a real film also absorbs with a phonon's help, as silicon does, and could be far more efficient."]}, "run_times": {"this_property": ["HSE06 single point with band energies (16 atoms, 36 k-points, bands at 4 k-points): 21 s on 16 vCPUs (Intel Xeon).", "r²SCAN single point with independent-particle optics (16 atoms, 64 k-points, 16-point k-mesh for the optics, 141 bands, k·p interpolation between the k-points): 61 s on 4 vCPUs (Intel Xeon).", "r²SCAN single point with independent-particle optics (16 atoms, 64 k-points, 1 k-point for the optics, 49 empty bands): 19 s on 4 vCPUs (Intel Xeon).", "Together these used 11 vCPU-minutes."]}}